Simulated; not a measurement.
{"formula": "LaP", "space_group": "Fm-3m", "property": "relaxed structure and ground state", "method": {"name": "BEEF-vdW", "program": "VASP 6.6.1", "in_general": "The crystal is relaxed with density functional theory in VASP, a plane-wave PAW code, using BEEF-vdW, a nonlocal van der Waals functional that was trained on molecules, solids and surfaces, with spin. DFT starts from a learned potential's guess (PET-MAD or PET-OMat) where that lies near the starting structure, and from the starting structure too where the guess goes far. A few collinear magnetic orders are tried wherever a moment survives, and the relaxation keeps the starting symmetry unless such an order lowers it. All this is at 0 K, for perfectly ordered crystals, without zero-point energy, spin–orbit coupling or a Hubbard U. VASP gives the energies, forces and stresses, and our own optimiser moves the atoms and the cell, with the stress corrected for the finite cutoff."}, "structure": {"cell": {"a": 6.068}, "sites": [["La", "4a", 0, 0, 0], ["P", "4b", 0.5, 0.5, 0.5]], "relaxed_in": "BEEF-vdW", "starting_structure": "a measured one from the Crystallography Open Database", "before_relaxation": {"space_group": "Fm-3m", "cell": {"a": 6.025}, "sites": [["La", "4a", 0, 0, 0], ["P", "4b", 0.5, 0.5, 0.5]]}}, "values": {"volume_Å3_per_atom": 27.93, "density_g_per_cm3": 5.05, "formation_energy_eV_per_atom": -1.613, "band_gap_eV": 0.07, "least_direct_gap_eV": 0.26, "magnetic_order": "none"}, "measured": ["Measured at an unlisted temperature: a = 6.025 Å (Meng and Ren, Journal of Solid State Chemistry 95, 346, 1991; COD 1538844). The relaxed volume is 2.2% larger."], "notes_on_the_results": {"notes": ["Relaxed LaP: space group Fm-3m, 2 atoms in the primitive cell, 27.93 Å³ per atom, 5.05 g/cm³", "Neighbours: La has 6 P at 3.03 Å [LaP₆ octahedron]. P has 6 La at 3.03 Å.", "Formation energy: −1.613 eV per atom, from double hcp La (space group P6_3/mmc) and black P (space group Cmce; measured enthalpies usually start from red P or else from white P, which lies higher).", "Magnetism: no moments. No lower state came from starting with parallel spins.", "Band gap (BEEF-vdW): 0.07 eV, indirect, from Γ to X. The least direct gap is 0.26 eV, at X."]}, "run_times": {"this_calculation": ["VASP, BEEF-vdW single point, 3 runs (2 atoms, light settings): from 14 s (9×9×9 k-mesh) to 27 s (9×9×9 k-mesh, spin-polarised) on 16 vCPUs (AMD EPYC), summing to 62 s.", "The learned potential PET-OMat, finite-difference Hessian to precondition DFT's relaxation, 3 runs (2 atoms): 5 s each on 4 vCPUs (AMD EPYC), summing to 15 s.", "VASP, BEEF-vdW relaxation, 3 runs (2 atoms): from 61 s (1,024 k-points, 3 steps) to 84 s (2,000 k-points, 3 steps) on 16 vCPUs (AMD EPYC), summing to 3.8 min.", "VASP, BEEF-vdW single point with band energies (2 atoms, 9×9×9 k-mesh, bands at 102 k-points): 46 s on 16 vCPUs (AMD EPYC).", "Together these used 90 vCPU-minutes."]}}